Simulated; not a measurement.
{"step": "Rh(CH2CHCHCH2)(Cp)* → Rh(CH2CHCHCH2)* + (Cp)*", "covered_by": "(Cp)*, 3 in the cell, or 1.7 a nm²", "abbreviations": {"Cp": "cyclopentadienyl, C5H5"}, "face": "Rh(211)", "about": "Part of a network of reactions for the thermal atomic layer deposition of Rh on itself. The slab was cut from the crystal at rev-vdW-DF2's lattice (a = 3.811 Å), and is 8.4 Å thick, with its lowest 50% of atoms held. It has (111) terraces three atoms wide, between (100) steps. In rev-vdW-DF2's tests of this slab with Cl, CO and an adatom, a finer k-mesh than the energies' moved an energy of adsorption by up to 0.02 eV (1.3%), a wider cell (where the site was the same) by 0.006 eV (0.4%), and more held layers by 0.03 eV (1.7%), where the percentages are of those energies' mean size. The clean slab has no moment in rev-vdW-DF2, but r²SCAN+rVV10 has a magnetic state that is 2 meV an atom lower, which isn't used.", "method": "Plane-wave PAW DFT in our DFT code. rev-vdW-DF2 made the structures and vibrations, from starts that learned potentials proposed, and r²SCAN+rVV10, optB88-vdW and RPBE are single points on those structures. optB88-vdW is close kin to rev-vdW-DF2, so their agreement shows little. RPBE has no dispersion, so it binds large fragments too weakly, to the slab and to each other. A star marks what is adsorbed. Energies are electronic, with no zero-point energy unless they say so. PET-MAD ran with D3 dispersion. The slab is Rh120, with its lowest 60 atoms held, in a cell of 1.78 nm² by 25 Å, with a dipole correction. Its k-mesh is 2×2 shifted for structures and 2×2 shifted for energies, which are extrapolated from a Gaussian smearing of 0.2 eV. Each energy had a search for lower electronic states. rev-vdW-DF2's also tested for a magnet, and the other methods have spin only where it found one. In a bond or a structure the slab's atoms are marked (s) and the layer's (l), and z is from the slab's highest atom under the layer alone. Atoms count as bonded within 1.22 times the sum of their covalent radii plus 0.1 Å, and hollows of different stacking aren't told apart. Wavenumbers are with the slab held still, so by the reduced mass the stretch of a bond to one of its atoms is too low, by up to about half where that atom is much the lighter. The layer is held still too, so the stretch of a heavy atom's bond to one of its light atoms can be several times too low. The layer's copies are spectators, and whatever the equation names is added to them. Every structure has that same count, which stay whole on the slab but are arranged anew, and its energy is taken against the layer alone, as its own search arranged it, which needn't be the lowest way. What is added can squeeze the spectators into the rest of a small cell, which can cost more than on a wide face at this coverage. Only a metal atom that is added, bare or in a complex, may bond to spectators, and not if one of its ligands is their like. Any other bond to one counts as another species, and so as another step. Whether such a layer would form, or last at a process's temperature, isn't tested here. Each reactant and product is at its lowest found, in a cell of its own with the whole layer. But Rh(CH2CHCHCH2)(Cp)* was sought by landing the free molecule, so a lower form may lie behind a barrier. A path may pass through such a form, and the values still count from the given one.", "the_layer_alone_in_rev-vdW-DF2": {"copies_by_their_bonds": {"C to 1 Rh (×5)": 3}}, "search": "The learned potential PET-MAD began 32 scans, tried tops in 96 further arrangements of the spectators, and refined the lowest. DFT tried 3 of its lowest paths, and a lower one may exist. Moves between sites, of the spectators too, are taken to be faster than the step.", "known_errors": ["Against 15 barriers of small molecules on Ru, Rh, Ir and NiAl, derived from measurements (three are those of functionals that match molecular beams, one of them RPBE), the mean absolute error was 0.41 eV (46% of the mean size) in rev-vdW-DF2, 0.50 (55%) in r²SCAN+rVV10, 0.35 (39%) in optB88-vdW and 0.16 (18%) in RPBE. On average rev-vdW-DF2 put the 7 from the gas 0.56 eV (77%) too low, the 5 splittings on the surface 0.29 eV (31%) too low and the 3 recombinations 0.28 eV (22%) too high. In rev-vdW-DF2, 29 differences between them of over 0.2 eV (0.87 on average) were 58% off, and 86% had the right sign. So rev-vdW-DF2 missed our pass mark (0.2 eV and 25%, with differences under 50% off and 85% right in sign). RPBE met it. Trends between faces are barely tested. No measured case had a halogen, a precursor or a large ligand, or was on Mo or a silicide.", "In all 26 whole reactions that were checked against tabulated enthalpies (of metal halides, carbonyls and RuO₄), all four methods put the way from the gaseous precursor to the film too far uphill, by a mean 1.6 to 1.9 eV a molecule (47% to 57% of the mean size). Their spread doesn't show this error, and how it's shared among the steps is unknown.", "That check is of clean faces. Among spectators only two values were checked, water's binding among O on Ru and CO's barrier to burning among O on Rh (with 0.44 of a layer, against the measured 0.5), and the mean absolute error was 0.18 eV (20% of the mean size) in rev-vdW-DF2, 0.33 (37%) in r²SCAN+rVV10, 0.18 (21%) in optB88-vdW and 0.27 (30%) in RPBE. These are too few for a pass.", "A lower arrangement may exist. A fragment that is no step's reactant has seldom had such a start.", "Of 161 random states and tops on covered faces, a search twice as long from another seed found one lower by over 0.1 eV for 29 (18%), by 1.12 eV at most, and only a higher one for 25. It found one for 1 of the 2 that had none.", "In 14 random cases with no spin in the narrower cells, VASP's r²SCAN+rVV10 gave the saddles' heights over their two ends within 0.008 eV of this program's on average (1.0% of their mean size), and 0.04 eV at worst."], "outcome": "The top is a saddle that was converged on DFT's forces, with a negative curvature along its mode. DFT relaxations from its two sides gave the structures before and after it. Those could stop at 0.05 eV/Å, so either may be a shelf and no true minimum.", "top_above_the_reactants_eV": {"covered": {"rev-vdW-DF2": 0.2, "r²SCAN+rVV10": 0.2, "optB88-vdW": 0.18, "RPBE": 0.15, "range": "0.05 eV, 27% of their mean size (0.02 eV without RPBE)"}}, "top_above_the_free_molecule_eV": {"covered": {"rev-vdW-DF2": -2.54, "r²SCAN+rVV10": -3.13, "optB88-vdW": -2.54, "RPBE": 0.65, "range": "3.78 eV, 171% of their mean size (0.59 eV without RPBE)", "signs": "differ, but only by RPBE's"}}, "entrance": "PET-MAD pressed the molecule through the layer onto the slab and lifted it off in several ways, and DFT relaxed only the highest point of the lowest one or two, with the height of its centre held and springs that keep its bonds from stretching far, which can raise it. A point whose layer then moved by over 0.8 Å is passed over, so the easiest way in may be lower. It lay 5.1 Å from the slab, and at -0.33 eV against the free molecule in rev-vdW-DF2. So no clear barrier over the gas was seen, but the potential may hide one further in.", "rates": {"about": "By transition-state theory, at kT/h over the highest in free energy of the top and the two sides, with no tunnelling, diffusion or count of equivalent paths. Where two fragments meet, a constant is per site, and is to be multiplied by both coverages. The adsorbate's atoms vibrate harmonically on a rigid slab, with imaginary modes and those under 50 cm⁻¹ raised to that, which understates the entropy of what is loosely bound. They leave out the layer's own vibrations and the entropy of its arrangements. The products apart have no energy here, so no rise to them is counted.", "°C": [200, 300, 400], "forward": {"rev-vdW-DF2_zero_point_change_to_the_top_eV": -0.02, "rev-vdW-DF2_prefactor_over_the_top_at_300_°C_per_s": "9.3e+12", "log10_rate_constant_per_s": {"rev-vdW-DF2": [11.0, 11.4, 11.7], "r²SCAN+rVV10": [11.0, 11.4, 11.7], "optB88-vdW": [11.2, 11.6, 11.8], "RPBE": [11.6, 11.8, 12.0], "range": [0.6, 0.4, 0.3], "range_without_RPBE": [0.2, 0.2, 0.1]}}, "from_the_gas": {"about": "Of an ideal gas that is trapped at every collision, and then either leaves or takes this step, on 15 sites a nm². It assumes a free way to where the path begins, which may be a ready hole in the layer, so the real chance may be orders of magnitude lower.", "collisions_per_site_and_s_at_10_Pa": [5400.0, 4900.0, 4500.0], "log10_chance_per_collision_if_the_way_in_is_free": {"rev-vdW-DF2": [0.0, 0.0, 0.0], "r²SCAN+rVV10": [0.0, 0.0, 0.0], "optB88-vdW": [0.0, 0.0, 0.0], "RPBE": [-12.0, -10.8, -9.9], "range": [12.0, 10.8, 9.9], "range_without_RPBE": [0.0, 0.0, 0.0]}}}, "in_rev-vdW-DF2": {"apart": {"Rh(CH2CHCHCH2)(Cp)*": "Rh to 5 Rh; C to 1 Rh (×4); C to 2 Rh"}, "along_the_path": {"before": {"eV_against_the_top_on_the_structures_mesh": -0.18, "parting_Rh1–C18_Å": 2.33, "bonded": "Rh to 5 Rh; C to 1 Rh (×4); C to 2 Rh"}, "top": {"eV_against_the_top_on_the_structures_mesh": 0.0, "parting_Rh1–C18_Å": 2.57, "bonded": "Rh to 5 Rh; C to 1 Rh (×6)"}, "after": {"eV_against_the_top_on_the_structures_mesh": -0.62, "parting_Rh1–C18_Å": 3.29, "bonded": "Rh to 5 Rh; C to 1 Rh (×8)"}}, "at_the_top": {"bonds_to_the_slab_Å": {"Rh1–Rh(s)": [2.58, 2.59, 2.61, 2.67, 2.68], "C2–Rh(s)": [2.12], "C5–Rh(s)": [2.25], "C7–Rh(s)": [2.19], "C12–Rh(s)": [2.2], "C14–Rh(s)": [2.14], "C20–Rh(s)": [2.23]}, "own_bonds_Å": {"C2–C5": 1.45, "C5–C7": 1.43, "Rh1–C9": 2.11, "C7–C9": 1.47, "C12–C14": 1.47, "C14–C16": 1.45, "C16–C18": 1.41, "C12–C20": 1.44, "C18–C20": 1.45}, "bader_charge_e": -0.4, "bader_charges_e": {"Rh1": 0.15, "C2": -0.12, "C5": -0.09, "C7": -0.07, "C9": -0.12, "C12": -0.09, "C14": -0.1, "C16": -0.06, "C18": -0.1, "C20": -0.1}, "work_function_eV": {"the_layer_alone": 4.18, "with_it": 3.96}, "wavenumbers_cm-1": "50i 61 73 101 121 126 137 172 194 197 248 289 331 334 358 441 470 504 555 573 581 600 613 706 754 771 779 816 833 845 856 899 936 942 947 961 1008 1013 1030 1038 1052 1142 1227 1249 1278 1299 1346 1362 1365 1366 1409 1423 2835 2924 2972 2980 3037 3052 3061 3069 3092 3105 3136", "to_the_nearest_spectators_Å": ["H4–H(l) 1.92", "H6–H(l) 1.96", "H6–H(l) 1.97"], "structure_Å": "Rh1 0.00 0.00 0.70; C2 2.81 4.22 1.90; H3 2.99 5.13 2.48; H4 3.31 3.35 2.34; C5 1.44 4.00 1.47; H6 0.83 4.91 1.39; C7 0.66 2.80 1.39; H8 -0.41 3.02 1.24; C9 0.89 1.46 1.94; H10 0.18 1.25 2.77; H11 1.92 1.24 2.24; C12 -2.49 -2.61 2.05; H13 -3.57 -2.64 2.21; C14 -1.64 -3.80 2.06; H15 -2.00 -4.76 2.45; C16 -0.29 -3.32 2.24; H17 0.60 -3.94 2.35; C18 -0.29 -1.92 2.39; H19 0.57 -1.34 2.73; C20 -1.66 -1.46 2.29; H21 -2.03 -0.51 2.68; Rh(s) -0.25 1.39 -1.48; Rh(s) 0.31 -1.30 -1.51; Rh(s) 2.12 0.46 -0.76; Rh(s) -2.39 0.93 -0.06; Rh(s) -1.98 -1.70 0.11; Rh(s) 3.53 4.83 0.00; Rh(s) 1.55 3.12 -0.59; Rh(s) -1.32 -4.30 0.00; H(l) 4.80 2.15 2.36; H(l) -0.86 5.36 2.27; H(l) 1.60 6.54 2.19"}}, "notes": ["On the clean face's lowest proposed path DFT found no saddle, as it only rises towards the products, so there is no top to compare.", "In RPBE the reactant lies above the free molecule at this structure, so barriers and rates from that state mean little there."], "run_times": ["a search for a fragment's layers with the learned potential PET-MAD (220 atoms): 8,551 s on 16 vCPUs (AMD EPYC).", "anneals by molecular dynamics, and relaxations with a learned potential, and not DFT (150 atoms): 144 s on one shared H100.", "relaxations with a learned potential, and not DFT (150 atoms): 2 s on one shared H100.", "rev-vdW-DF2 relaxation of a slab in our DFT code, 5 runs (150 atoms): 359 to 1,028 s each on 16 vCPUs (AMD EPYC, Intel Xeon).", "rev-vdW-DF2 single point on a slab in our DFT code, with a search for lower electronic states, 4 runs (150 to 171 atoms): 117 to 1,118 s each on 16 vCPUs (AMD EPYC, Intel Xeon).", "a search for a fragment's poses with the learned potential PET-MAD (141 atoms): 1,648 s on 16 vCPUs (AMD EPYC).", "a search for a step's saddles with the learned potential PET-MAD, 2 runs (141 to 171 atoms): 2,817 to 5,340 s each on 16 vCPUs (AMD EPYC, Intel Xeon).", "a search for a fragment's poses among spectators with the learned potential PET-MAD (171 atoms): 3,059 s on 16 vCPUs (Intel Xeon).", "rev-vdW-DF2 search for a saddle and its ends in our DFT code, with the learned potential PET-MAD choosing the steps (171 atoms): 4,992 s on 16 vCPUs (Intel Xeon).", "r²SCAN+rVV10 single point on a slab in our DFT code, with a search for lower electronic states, 2 runs (150 to 171 atoms): 335 to 509 s each on 16 vCPUs (AMD EPYC, Intel Xeon).", "optB88-vdW single point on a slab in our DFT code, with a search for lower electronic states, 2 runs (150 to 171 atoms): 105 to 198 s each on 16 vCPUs (AMD EPYC, Intel Xeon).", "RPBE single point on a slab in our DFT code, with a search for lower electronic states, 2 runs (150 to 171 atoms): 78 to 295 s each on 16 vCPUs (AMD EPYC, Intel Xeon).", "rev-vdW-DF2 force constants of an adsorbate by finite differences in our DFT code, 4 runs (171 atoms): 1,458 to 6,263 s each on 16 vCPUs (AMD EPYC, Intel Xeon)."]}